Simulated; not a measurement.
{"formula": "SrPd2Sn", "space_group": "R-3m", "property": "Mössbauer parameters", "of": {"nucleus": "119Sn"}, "method": {"name": "r²SCAN", "program": "dft", "known_error": "In our tests its isomer shifts missed 27 measured ones by 0.12 mm/s on average, and its splittings were typically a quarter off, and too large for tin(II)."}, "notes": ["The parameters are for atoms at rest. Velocities are for the γ ray of 23.87 keV. The splitting has the sign of eQVzz, for the excited level's tabulated quadrupole moment Q of −132 mb (Stone, IAEA, INDC(NDS)-0833, 2021).", "The isomer shift is against CaSnO₃ or SnO₂, from the density at the nucleus by a straight line that is fitted to the measured shifts of 27 sites. How well it ranks similar crystals hasn't been tested.", "Spin–orbit coupling is left out, which can move the gradients at and beside Sn. In our tests it moved some heavy elements' by next to nothing, and Bi's in Bi₂Se₃ by over half."], "caution": "The crystal's structure or ground state is in some doubt; see the notes after the results.", "structure": {"cell": {"a": 4.605, "c": 15.717}, "sites": [["Sr", "3a", 0, 0, 0], ["Pd", "6c", 0, 0, 0.1972], ["Sn", "3b", 0, 0, 0.5]], "relaxed_in": "r²SCAN", "starting_structure": "a calculated one from the Alexandria database"}, "values": {"sites": {"Sn": {"isomer_shift_mm_per_s": 1.63, "quadrupole_splitting_mm_per_s": -1.51, "Vzz_1e21_V_per_m2": 18.2, "asymmetry": 0, "Vzz_axis": "along c"}}}, "ground_state": {"method": "r²SCAN", "program": "dft", "energy_above_hull_meV_per_atom": 11, "magnetic_order": "none"}, "notes_on_the_results": {"notes": ["By Löwdin's projections, Sn's valence shell holds 1.31 s and 2.94 p electrons, of which the p orbital along the axis of Vzz holds 0.94 electrons, and the two across it 1.00 each on average. These counts move charge from anions to cations, so they compare only between sites with like neighbours, and to about 0.03 electron. In our tests an imbalance of under 0.2 electron followed the gradient poorly. In a few test crystals an s electron was worth about +3.6 mm/s of shift, and a p electron −0.4.", "The remaining notes are on the crystal's structure and ground state.", "The crystal lies 11 meV per atom above another structure of this formula, one from Alexandria in space group Pnma."]}, "run_times": {"this_property": ["r²SCAN single point with electric field gradients, 2 runs (4 atoms): 12 s (5,324 k-points) and 20 s (12,348 k-points) on 16 vCPUs (AMD EPYC).", "r²SCAN single point (4 atoms, 2,560 k-points): 24 s on 4 vCPUs (AMD EPYC).", "Together these used 10 vCPU-minutes."]}}